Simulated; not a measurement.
{"formula": "SrCaMo2O8", "space_group": "I-4m2", "property": "Seebeck coefficient against doping and temperature", "of": {"carriers": "holes"}, "method": {"name": "Boltzmann equation at a constant relaxation time, on r²SCAN's bands with spin–orbit coupling", "program": "The DFT code and BoltzTraP2 26.3.1", "known_error": "In our only tests with gaps over 1 eV in r²SCAN, on three oxides and TiCoSb, whose gaps reach 2.2 eV, it fell short of all 14 measured coefficients, typically by a third."}, "notes": ["BoltzTraP2 interpolated the bands from 82 k-points that symmetry leaves distinct, and misses further points near the edges by about 1 meV.", "Each mass is that of one parabolic band with as many holes and the same conductivity or Seebeck coefficient.", "The values without an axis are for grains of all orientations side by side.", "While one sign of carrier conducts, the coefficient depends on how the relaxation time changes with energy, and not on its length. The second set of values has scattering in proportion to the density of states, which in doped crystals missed measurements by more, nearly always falling short, and sometimes had the wrong sign.", "Doping only moves the Fermi level in the static crystal's bands, which is crude at 10²¹ per cm³. Phonon drag and polarons are left out, and whether the crystal can be so doped or so heated isn't calculated.", "The remaining notes are on the crystal's structure and ground state.", "In a wide-gap oxide of Ti, V, Nb, Ta, Mo or W, the gap in r²SCAN is typically 0 to 15% below the measured edge of absorption, by our tests."], "caution": "Some of these results are doubtful; see the notes after them.", "structure": {"cell": {"a": 7.53, "c": 6.707}, "sites": [["Sr", "2a", 0, 0, 0], ["Ca", "2c", 0, 0.5, 0.25], ["Mo", "2b", 0, 0, 0.5], ["Mo", "2d", 0, 0.5, 0.75], ["O", "8i", 0.187, 0, 0.6598], ["O", "8i", 0.3184, 0, 0.084]], "relaxed_in": "r²SCAN", "starting_structure": "a calculated one from the Alexandria database"}, "values": {"net_doping_per_cm3": [1e+18, 1e+19, 1e+20, 1e+21], "seebeck_coefficient_microvolt_per_K": {"300 K": [812, 614, 416, 223], "600 K": [882, 684, 485, 288], "900 K": [910, 711, 513, 314]}, "seebeck_coefficient_with_scattering_by_density_of_states_microvolt_per_K": {"300 K": [760, 562, 364, 174], "600 K": [846, 648, 450, 255], "900 K": [889, 691, 493, 296]}, "seebeck_coefficient_by_axis_microvolt_per_K": {"a": {"300 K": [810, 612, 414, 220], "600 K": [876, 678, 479, 282], "900 K": [904, 706, 507, 309]}, "c": {"300 K": [820, 622, 424, 233], "600 K": [900, 701, 503, 306], "900 K": [924, 726, 528, 328]}}, "conductivity_over_relaxation_time_1e18_per_ohm_m_s": {"300 K": [0.0045, 0.045, 0.45, 4.6], "600 K": [0.0042, 0.042, 0.42, 4.2], "900 K": [0.0037, 0.037, 0.37, 3.7]}, "conductivity_over_relaxation_time_by_axis_1e18_per_ohm_m_s": {"a": {"300 K": [0.0052, 0.052, 0.52, 5.3], "600 K": [0.0047, 0.047, 0.47, 4.7], "900 K": [0.0041, 0.041, 0.41, 4.0]}, "c": {"300 K": [0.003, 0.03, 0.3, 3.1], "600 K": [0.0032, 0.032, 0.32, 3.2], "900 K": [0.0031, 0.031, 0.31, 3.1]}}, "fermi_level_below_the_valence_band_top_eV": {"300 K": [-0.18, -0.12, -0.06, 0.01], "600 K": [-0.41, -0.29, -0.17, -0.05], "900 K": [-0.66, -0.48, -0.3, -0.12]}, "conductivity_mass_in_electron_masses": {"300 K": [6.3, 6.3, 6.3, 6.1], "600 K": [6.7, 6.7, 6.7, 6.7], "900 K": [7.6, 7.6, 7.6, 7.7]}, "seebeck_mass_in_electron_masses": {"300 K": [12, 12, 12, 12], "600 K": [10, 10, 10, 9.9], "900 K": [8.4, 8.4, 8.3, 8.2]}, "highest_power_factor_over_relaxation_time_1e10_W_per_m_K2_s": {"300 K": 23, "600 K": 35, "900 K": 36}, "doping_at_that_power_factor_per_cm3": {"300 K": 1e+21, "600 K": 1e+21, "900 K": 1e+21}, "seebeck_coefficient_at_that_power_factor_microvolt_per_K": {"300 K": 223, "600 K": 288, "900 K": 314}, "gap_of_these_bands_eV": 4.28}, "ground_state": {"method": "r²SCAN", "program": "dft", "energy_above_hull_meV_per_atom": 51, "magnetic_order": "none"}, "notes_on_the_results": {"notes": ["The holes are so heavy that they may hop rather than move in bands, which the calculation assumes.", "The bands have a gap of 4.28 eV, against a gap of 4.28 eV without spin–orbit coupling.", "Within 0.3 eV of their top, the valence bands have maxima at Γ (one valley), at a point near k = (0, 0, 0.33) (2 valleys, 0.06 eV lower), at Γ (one valley, in one spin–orbit branch, 0.13 eV lower) and at Γ (one valley, 0.15 eV lower). Here k is in the reciprocal axes of the conventional cell. Valleys with a barrier of under 15 meV between them count as one. Where the coupling parts the spins, a valley that is named for a point may lie beside it.", "The highest power factor is sought among the dopings of 10¹⁷ to 10²¹ per cm³ that give the coefficient the carriers' own sign, and leave the Fermi level within 0.5 eV of the gap. At 300, 600 and 900 K it is still rising at one of those limits."]}, "run_times": {"this_property": ["r²SCAN+SOC single point with band energies, 2 runs (12 atoms, 45 k-points): 13 s (bands at 27 k-points) and 28 s (bands at 79 k-points) on 16 vCPUs (Intel Xeon).", "BoltzTraP2, band interpolation and Boltzmann transport (12 atoms, 30 bands, 82 irreducible k-points): 12 s on 4 vCPUs (Intel Xeon).", "BoltzTraP2, band interpolation and search for valleys (12 atoms, 30 bands, 82 irreducible k-points): 2 s on 4 vCPUs (Intel Xeon).", "Together these used 12 vCPU-minutes."]}}